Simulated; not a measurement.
{"formula": "YMgZn10", "space_group": "Pmmm", "property": "optical response and colour of a metal", "method": {"name": "r²SCAN", "program": "dft", "known_error": "In our tests on 21 metals, its reflectance near 633 nm missed the measured one by 4 percentage points in the median, but by 19 to 28 in copper, TiN and AuAl₂, and in an earlier test by 38 in VN."}, "notes": ["The spectrum is that of independent particles, without local fields or spin–orbit coupling. The free electrons' damping isn't calculated, but taken as 0.1 eV. The transitions between bands are smeared by 0.1 eV, and their lifetimes, which would smooth peaks and dips, are left out.", "A reflectance is a flat surface's at normal incidence, and the colour is that of its mirror reflection in daylight. They and ε are means over polarisations. The film is free-standing and has that mean ε, and the sunlight is AM1.5G. The sphere is far smaller than the wavelength, and a value for a range is a mean over photon energy. The dip is the lowest clear local minimum from 390 to 750 nm, and its place is only rough.", "The lowest plasmon is taken as the first energy at which ε₁ rises through zero with an ε₂ under 2, or under 5 if that zero is sharp. The strongest peak of energy loss can lie far higher. Over 8 eV ε₁ often grazes zero, so the plasmon can be many eV wide, and another zero could have counted. Its energy hasn't been tested against measurement."], "values": {"unscreened_plasma_energy_of_free_electrons_eV": 5.32, "least_unscreened_plasma_energy_over_polarisations_eV": 4.35, "polarisation_of_plasmon_and_onset": "along a", "lowest_plasmon_eV": 12.23, "interband_onset_eV": null, "reflectance_percent": {"450 nm": 63, "550 nm": 63, "633 nm": 62, "650 nm": 62}, "permittivity_at_633_nm": {"ε1": -4.6, "ε2": 29}, "dip_in_reflectance": {"wavelength_nm": 700, "reflectance_percent": 61}, "interband_ε2": {"0.5 eV": 59, "0.75 eV": 58, "1 eV": 44, "1.25 eV": 33, "1.5 eV": 29, "2 eV": 28, "3 eV": 20, "5 eV": 4.5}, "plasmonic_quality_−ε1/ε2_at_633_nm": 0.16, "colour_CIELAB": {"L*": 83, "a*": -1, "b*": -1, "C*": 1}, "sunlight_absorbed_by_an_opaque_piece_percent": 33, "daylight_through_a_10_nm_film_percent": 15, "width_of_hyperbolic_range_eV": 0.0, "absorption_of_a_small_sphere_in_water_um2_per_um3": {"400 to 700 nm": 10, "700 to 1350 nm": 4.2}, "mean_interband_ε2_from_800_to_2500_nm": 44}, "structure": {"cell": {"a": 4.192, "b": 5.137, "c": 9.048}, "sites": [["Y", "1a", 0, 0, 0], ["Mg", "1g", 0, 0.5, 0.5], ["Zn", "1d", 0.5, 0, 0.5], ["Zn", "1f", 0.5, 0.5, 0], ["Zn", "2q", 0, 0, 0.3437], ["Zn", "2r", 0, 0.5, 0.185], ["Zn", "4v", 0.5, 0.2434, 0.2427]], "relaxed_in": "r²SCAN", "starting_structure": "a calculated one from the Alexandria database"}, "ground_state": {"method": "r²SCAN", "program": "dft", "energy_above_hull_meV_per_atom": 56, "magnetic_order": "none"}, "notes_on_the_results": {"notes": ["The free electrons' plasma energy is 5.32 eV (6.4 along a, 5.0 along b and 4.4 along c). The plasmon is given for light polarised along a, where the crystal conducts best. With the transitions between bands, the lowest plasmon lies at 12.23 eV, where that polarisation's ε₁ rises through zero and ε₂, with the free electrons' part, is 0.69.", "For light polarised along a, the ε₂ of the transitions between bands is already over 1 at 0.3 eV, the lowest energy that is looked at, so no onset is given. A clear window, in which it stays under 1 just above the plasmon, is looked for only where the plasmon lies under 5 eV.", "At 633 nm, depending on the polarisation, it reflects 59% along a, 65% along b and 63% along c, a contrast of 7 points by the unrounded values.", "The absorption of a small sphere of it in water has no strong, clear peak between 0.5 and 5 eV, but rises to 72 μm² per μm³ by 5 eV. The sphere's plasmon needs ε₁ near −3.5 and a small ε₂."]}, "run_times": {"this_property": ["r²SCAN single point with independent-particle optics (12 atoms, 320 k-points, 160-point k-mesh for the optics, 137 bands, k·p interpolation between the k-points): 95 s on 4 vCPUs (AMD EPYC)."]}}